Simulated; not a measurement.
{"formula": "Bi3In5S12", "space_group": "C2/m", "property": "spin–orbit splittings at the band edges", "method": {"name": "r²SCAN with spin–orbit coupling", "program": "dft", "known_error": "In our tests on 11 semiconductors with no atom heavier than tellurium, r²SCAN's split-off energies were typically 5% under the measured ones (in Carrier and Wei, arXiv:cond-mat/0403409), while its gaps are usually too narrow, and its spin splittings have had only one test against measurement (Sakano et al., arXiv:1205.3005)."}, "notes": ["The bands, and so the gap, were made self-consistent with spin–orbit coupling, with no atom moved.", "The crystal has an inversion, which with time reversal keeps every level twofold, so no band's spins are split.", "Coordinates of k are in the reciprocal axes of the conventional cell.", "The remaining notes are on the crystal's structure and ground state.", "With spin–orbit coupling a gap in r²SCAN is usually too narrow, so it needn't be nearer the real one than the gap without."], "caution": "The crystal's structure or ground state is in some doubt; see the notes after the results.", "structure": {"cell": {"a": 33.42, "b": 3.893, "c": 14.465, "beta": 90.37}, "sites": [["Bi", "4i", 0.1344, 0, 0.4855], ["Bi", "4i", 0.3228, 0, 0.7698], ["Bi", "4i", 0.447, 0, 0.2903], ["In", "2a", 0, 0, 0], ["In", "2c", 0, 0, 0.5], ["In", "4i", 0.0699, 0, 0.22], ["In", "4i", 0.2179, 0, 0.9161], ["In", "4i", 0.3264, 0, 0.2799], ["In", "4i", 0.4022, 0, 0.0058], ["S", "4i", 0.0057, 0, 0.3186], ["S", "4i", 0.0621, 0, 0.9013], ["S", "4i", 0.1144, 0, 0.6816], ["S", "4i", 0.1251, 0, 0.1028], ["S", "4i", 0.1931, 0, 0.3483], ["S", "4i", 0.2217, 0, 0.7372], ["S", "4i", 0.2277, 0, 0.0902], ["S", "4i", 0.3185, 0, 0.459], ["S", "4i", 0.3376, 0, 0.1016], ["S", "4i", 0.397, 0, 0.6897], ["S", "4i", 0.4473, 0, 0.473], ["S", "4i", 0.4661, 0, 0.8947]], "relaxed_in": "r²SCAN", "starting_structure": "a calculated one from the Materials Project"}, "values": {"r²SCAN_gap_without_the_coupling_eV": 1.65, "r²SCAN_gap_with_the_coupling_eV": 1.52, "valence_top_at": "near k = (0.99, 0.11, 0.01)", "conduction_bottom_at": "near k = (0.08, 0, −0.46)", "valence_spin_splitting_meV": 0, "valence_spin_splitting_coefficient_α_eV_Å": 0, "conduction_spin_splitting_meV": 0, "conduction_spin_splitting_coefficient_α_eV_Å": 0}, "ground_state": {"method": "r²SCAN", "program": "dft", "energy_above_hull_meV_per_atom": 10, "magnetic_order": "none"}, "notes_on_the_results": {"notes": ["Without the coupling, neither edge is a threefold level that lies clear of the other bands, so no split-off energy is given.", "The remaining notes are on the crystal's structure and ground state.", "The crystal's relaxation began in space group P1 with 40 atoms in the primitive cell, and ended within 0.03 Å of the higher symmetry of space group C2/m.", "The ground state's band edges weren't searched for again with spin–orbit coupling, so its gap with that may be too wide.", "Spin–orbit coupling narrows the gap in r²SCAN little, if at all. In our tests on such compounds of Pb, Bi or Po, that gap was typically 20 to 30% narrower than HSE06's, which may itself be too wide."]}, "run_times": {"this_property": ["r²SCAN+SOC single point with band energies (40 atoms, 10 k-points, with a search for the band edges over many further k-points): 4.1 min on 16 vCPUs (AMD EPYC)."]}}